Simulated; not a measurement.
{"title": "First ligand exchange, on θ-TaN(0001), with a full layer of NH in the places of the next N: SiMe₃(NMe₂) binds at N–H and loses NMe₂ as HNMe₂", "sort": "first ligand exchange", "process": "Steps of this sort occur in an inhibitor's adsorption for area-selective deposition. These molecules and this surface are one of many combinations that were calculated for comparison, and need not be a working process.", "equation": "N–H* + SiMe₃(NMe₂) → N–SiMe₃* + HNMe₂", "notation": "A star marks what is bound to the surface. Me is methyl and NMe₂ is dimethylamido.", "surface": "θ-TaN(0001), with a full layer of NH in the places of the next N", "molecules": ["SiMe₃(NMe₂), (dimethylamino)trimethylsilane (DMATMS)", "HNMe₂, dimethylamine"], "series": [{"series": "on several surfaces: SiMe₃(NMe₂) binds at X–H and loses NMe₂ as HNMe₂", "what_changes": "the surface", "here": "θ-TaN(0001), with a full layer of NH in the places of the next N"}], "method": {"slab": "The slab was cut from the bulk crystal, with 7 atomic layers, and Ta outermost on both sides. The lowest 3 are held at the bulk's places. The cell has r²SCAN+rVV10's own lattice constants. θ-TaN has the structure of WC, and isn't the usual hexagonal phase, ε. Barrier films are mostly cubic or amorphous. The full, ordered layer is an idealised ending. For this record DFT relaxed all but the 36 held atoms of the slab's 108 (Ta₄₈N₄₈H₁₂), in a periodic cell of 10.15 by 10.15 Å at 120° (0.89 nm²) that is 30 Å high.", "dft": "Plane-wave PAW DFT in our DFT code, with a cutoff of 510 eV (around which the plane waves fade out), a 3×3 mesh of k-points shifted from Γ by 0.5 and 0.5 of a step, Gaussian smearing of 0.2 eV and a dipole correction. Each gas is one molecule in a box, at the same cutoff. Structures were converged on r²SCAN+rVV10's own forces, to 0.03 eV/Å unless a doubt says otherwise, by our optimiser, in which a learned potential only chooses the next point. Each energy is then a single point with a search for lower electronic states, magnetic ones included. The values in rev-vdW-DF2 and RPBE are such single points on r²SCAN+rVV10's structures, and not those methods' own minima or saddles. RPBE has no dispersion term, so can put a state that dispersion binds, as it does a large adsorbed molecule, far too high.", "search": "Paths were searched with the potential PET-MAD (PET-MAD-S 1.6, learned from r²SCAN without spin), with D3(BJ) added. From 3 choices of reacting atoms it relaxed 195 poses with the bonds half made, tried to climb from 16 of them to saddles, and drove the bonds from 20 other starts, and found 24 paths, repeats included. The choices were of these sorts: at an NH bonded to three Ta, with that group's own hydrogen; at an NH bonded to three Ta, with the proton of a neighbour, an NH bonded to three Ta. A second learned potential made 128 further searches for saddles and relaxed 200 poses of the adsorbed gas. 6 of the lowest paths were then tried in DFT. The record gives one that runs downhill from the gas if there is one, and otherwise the lowest, preferring those without side reactions. Each saddle has a negative curvature in DFT, and was followed down on both sides. A lower path, or another reaction altogether, may exist. Any barrier between the gas and the path's start wasn't searched for in DFT.", "zero_point_terms": "They are harmonic, from the vibrations of 12 atoms at and around the reacting bonds, with all the others held. Each is for r²SCAN+rVV10's own states, and needn't suit a method whose value is between others. None is given for a value whose free molecule isn't wholly among those atoms. ", "warnings": "The optimiser's points go through the program's interface for dynamics, which can warn of a trajectory's energy whenever the search jumps to an unrelated structure. A real change of electronic state at a given structure shows against its single point, and is then listed as a doubt."}, "known_errors": ["This sort of step missed our check against measurements. Against 4 measured apparent activation energies, of silanes with silica's OH and of water with Al–CH₃, with zero-point terms added, r²SCAN+rVV10 was off by 0.27 eV on average (31% of their mean size), and too low in 2. On the same structures the error was 0.26 eV (30%) in HSE06-D3(BJ), 0.28 eV (33%) in rev-vdW-DF2, 0.48 eV (56%) in RPBE. Of 5 differences over 0.3 eV between those cases, r²SCAN+rVV10 had the right sign in 3, and was off by 0.45 eV (55%) on average. One reference was measured in supercritical CO₂, and one is our slope through two measured rates. No barrier of a metal precursor, or on a nitride, was checked. As a rough test of energies, one molecule's ligand exchanges in r²SCAN+rVV10 released this share of a whole cycle's measured heat, which includes the film's condensation: 72% for Al₂O₃.", "In 97 random steps of this kind, searched with one potential, a second search with twice the tries found a path more than 0.1 eV lower, or one with no barrier, in 16, where barriers averaged 0.9 eV. Three slower ones hadn't ended, and neither search can find a mechanism that wasn't among its routes.", "On our structures, mostly of non-metals, VASP's single points repeated 133 of r²SCAN+rVV10's barriers to 0.008 eV on average (1% of their mean size), and 159 reaction energies to 0.012 eV (1%). A finer k-mesh moved such values by under 0.01 eV on average (under 1%), and by 0.17 eV at most.", "Energies are electronic ones, extrapolated to no smearing, with no zero-point, thermal or entropy terms and no spin–orbit coupling. They hold for this slab and coverage, and the slab's size wasn't varied for this case."], "doubts": ["Some of these results are doubtful; see the notes after them."], "reacting_bonds": {"site_and_mechanism": "at an NH bonded to three Ta, with that group's own hydrogen", "bonds_to_form": ["H86–N123", "Si109–N85"], "bonds_to_break": ["N85–H86"], "bonds_free_to_break_or_stay": ["Si109–N123"]}, "outcome": "One saddle was found on the path.", "values": [{"quantity": "barrier", "definition": "The energy of the saddle less that of intermediate 1.", "eV": {"r²SCAN+rVV10": 2.77, "rev-vdW-DF2": 2.75, "RPBE": 3.57}, "agreement": "The slab's 2 methods with dispersion span 0.02 eV, or 1% of r²SCAN+rVV10's value.", "zero_point_term_to_add_eV": {"r²SCAN+rVV10": 0.0}}, {"quantity": "saddle's energy from the gas", "definition": "The energy of the saddle less that of the reactants apart. It's negative where the saddle lies below the gas's level.", "eV": {"r²SCAN+rVV10": 2.04, "rev-vdW-DF2": 2.23, "RPBE": 4.02}, "agreement": "The slab's 2 methods with dispersion agree on the sign, and span 0.19 eV, or 9% of r²SCAN+rVV10's value. RPBE, without dispersion, has the same sign as r²SCAN+rVV10."}, {"quantity": "reverse barrier", "definition": "The energy of the saddle less that of the path's end.", "eV": {"r²SCAN+rVV10": 2.88, "rev-vdW-DF2": 2.78, "RPBE": 3.09}, "agreement": "The slab's 2 methods with dispersion span 0.10 eV, or 3% of r²SCAN+rVV10's value.", "zero_point_term_to_add_eV": {"r²SCAN+rVV10": -0.04}}, {"quantity": "largest rise", "definition": "Each method's own largest rise from one state to a later one, between the reactants and the products, among the states that it calculated. In r²SCAN+rVV10 it's from intermediate 1 to the saddle.", "eV": {"r²SCAN+rVV10": 2.77, "rev-vdW-DF2": 2.75, "RPBE": 4.02}, "agreement": "The slab's 2 methods with dispersion span 0.02 eV, or 1% of r²SCAN+rVV10's value.", "zero_point_term_to_add_eV": {"r²SCAN+rVV10": 0.0}}, {"quantity": "adsorption energy", "definition": "The energy of intermediate 1 less that of the reactants apart. It's negative where the gas binds, before it reacts. Only places near the reacting sites were searched.", "eV": {"r²SCAN+rVV10": -0.73, "rev-vdW-DF2": -0.53}}, {"quantity": "reaction energy"}, {"quantity": "reaction energy before anything leaves"}, {"quantity": "desorption energy of what leaves", "definition": "The energy of the products apart less that of the path's end. It includes the surface's relaxation afterwards, and no barrier to it was searched for.", "eV": {"rev-vdW-DF2": 0.4, "RPBE": -0.29}}], "notes": ["Where two minima follow each other on the path, the saddle between them wasn't located. They can differ in conformation or in bonding.", "A separate search over sites and conformers found no product of this equation alone that lies more than 0.05 eV below this path's.", "No rate is given, since the barrier or the vibrations that were calculated don't support one.", "In rev-vdW-DF2 the atoms' moments differ much from r²SCAN+rVV10's in the surface before the step, intermediate 1, the saddle, the path's end and the surface after the step.", "In RPBE the atoms' moments differ much from r²SCAN+rVV10's in the surface before the step, intermediate 1, the saddle, the path's end and the surface after the step."], "states": {"about": "All of these are r²SCAN+rVV10's, unless a key names another method. An atom's number is its place in the cell, and a bonded neighbour is any atom within about 1.3 times the sum of the covalent radii, which at a saddle can be a mere contact. Energies count from the surface before the step, with any arriving gas far away. An imaginary wavenumber is from DFT's curvature along a direction that the optimiser's model gave, so its size is a lower limit. Stiff vibrations are the harmonic ones above 1300 cm⁻¹, of the atoms around the reacting bonds alone. Atoms' moments are Hirshfeld's. Where a molecule has no bound empty level, its LUMO is a state of its box. The dipole is the whole cell's, and is positive where its positive end is on top.", "in_order": [{"state": "the surface before the step", "is": "a minimum", "lengths_Å": {"N85–H86": 1.01}, "stiff_vibrations_per_cm": [3527], "bonded_neighbours_Å": {"N85": "H86 1.01, Ta74 2.09, Ta77 2.09, Ta73 2.09", "H86": "N85 1.01"}, "bader_charges_e": {"N85": -1.43, "H86": 0.35}, "moments_muB": {"cell": 0.34, "N85": 0.02, "H86": 0.0}, "work_function_eV": 2.92, "cell's_moment_by_method_muB": {"r²SCAN+rVV10": 0.3, "rev-vdW-DF2": 0.0, "RPBE": 0.0}, "dipole_e_Å": 1.13}, {"state": "the arriving gas", "is": "a molecule of SiC₅H₁₅N", "lengths_Å": {"Si109–N123": 1.73}, "bonded_neighbours_Å": {"Si109": "N123 1.73, C114 1.87, C110 1.87, C118 1.88", "N123": "C124 1.45, C122 1.45, Si109 1.73"}, "bader_charges_e": {"Si109": 3.02, "N123": -1.51}, "homo_lumo_gap_eV": {"r²SCAN+rVV10": 4.76}}, {"state": "the path's start", "is": "a minimum", "energy_eV": -0.73, "lengths_Å": {"H86–N123": 3.33, "Si109–N85": 4.03, "N85–H86": 1.01, "Si109–N123": 1.74}}, {"state": "intermediate 1", "is": "a minimum", "energy_eV": -0.73, "lengths_Å": {"H86–N123": 2.22, "Si109–N85": 4.4, "N85–H86": 1.02, "Si109–N123": 1.74}, "stiff_vibrations_per_cm": [3460], "bonded_neighbours_Å": {"N85": "H86 1.02, Ta74 2.08, Ta73 2.08, Ta77 2.08", "H86": "N85 1.02", "Si109": "N123 1.74, C118 1.87, C110 1.87, C114 1.88", "N123": "C124 1.45, C122 1.45, Si109 1.74"}, "bader_charges_e": {"N85": -1.45, "H86": 0.41, "Si109": 3.01, "N123": -1.5}, "moments_muB": {"cell": 0.75, "N85": 0.02, "H86": 0.01, "Si109": 0.0, "N123": 0.0}, "work_function_eV": 2.75, "dipole_e_Å": 1.23}, {"state": "the saddle", "is": "a saddle", "energy_eV": 2.04, "lengths_Å": {"H86–N123": 1.03, "Si109–N85": 2.32, "N85–H86": 2.23, "Si109–N123": 1.99}, "angles_deg": {"N85–H86–N123": 112, "Si109–N123–H86": 103, "H86–N85–Si109": 65, "N123–Si109–N85": 80}, "imaginary_wavenumber_per_cm": 116, "stiff_vibrations_per_cm": [1439, 3162], "bonded_neighbours_Å": {"N85": "Ta77 2.10, Ta73 2.13, Ta74 2.17, Si109 2.32", "H86": "N123 1.03", "Si109": "C118 1.89, C110 1.92, C114 1.97, N123 1.99, N85 2.32", "N123": "H86 1.03, C122 1.48, C124 1.48, Si109 1.99"}, "bader_charges_e": {"N85": -1.56, "H86": 0.48, "Si109": 2.81, "N123": -1.26}, "moments_muB": {"cell": 1.11, "N85": 0.03, "H86": 0.0, "Si109": 0.02, "N123": 0.01}, "work_function_eV": 2.87, "dipole_e_Å": 1.17}, {"state": "the path's end", "is": "a minimum", "energy_eV": -0.83, "lengths_Å": {"H86–N123": 1.02, "Si109–N85": 1.74, "N85–H86": 5.01, "Si109–N123": 4.5}, "stiff_vibrations_per_cm": [1508, 3468], "bonded_neighbours_Å": {"N85": "Si109 1.74, Ta74 2.14, Ta77 2.14, Ta73 2.15", "H86": "N123 1.02", "Si109": "N85 1.74, C114 1.89, C118 1.89, C110 1.89", "N123": "H86 1.02, C122 1.45, C124 1.45"}, "bader_charges_e": {"N85": -1.89, "H86": 0.37, "Si109": 3.0, "N123": -1.06}, "moments_muB": {"cell": -0.27, "N85": 0.0, "H86": 0.0, "Si109": 0.0, "N123": 0.0}, "work_function_eV": 3.31, "dipole_e_Å": 0.95}, {"state": "the surface after the step", "is": "a minimum", "lengths_Å": {"Si109–N85": 1.73}, "bonded_neighbours_Å": {"N85": "Si109 1.73, Ta77 2.14, Ta74 2.14, Ta73 2.14", "Si109": "N85 1.73, C110 1.89, C114 1.89, C118 1.89"}, "bader_charges_e": {"N85": -1.89, "Si109": 3.0}, "moments_muB": {"cell": -0.32, "N85": 0.0, "Si109": 0.0}, "work_function_eV": 3.31, "dipole_e_Å": 0.95}, {"state": "the leaving gas", "is": "a molecule of C₂H₇N", "lengths_Å": {"H86–N123": 1.01}, "stiff_vibrations_per_cm": [1477, 3517], "bonded_neighbours_Å": {"H86": "N123 1.01", "N123": "H86 1.01, C122 1.45, C124 1.45"}, "bader_charges_e": {"H86": 0.34, "N123": -1.03}, "homo_lumo_gap_eV": {"r²SCAN+rVV10": 5.14}}]}, "structures": {"about": "Positions in Å of the reacting groups and the atoms that hold them, with the vacuum along +z. The slab is periodic in its plane, so two bonded atoms may be printed a cell apart. The minima and saddles are r²SCAN+rVV10's.", "the path's start": "Ta73 -2.53 4.38 14.64; Ta74 -2.53 7.34 14.63; Ta77 0.00 5.86 14.64; N85 -1.71 5.86 15.86; H86 -1.74 5.86 16.87; Si109 -2.47 6.35 19.79; C110 -0.94 7.24 19.20; H111 -0.86 8.25 19.60; H112 -0.05 6.69 19.53; H113 -0.90 7.30 18.11; C114 -2.51 6.39 21.66; H115 -1.64 5.88 22.09; H116 -3.40 5.90 22.06; H117 -2.50 7.42 22.04; C118 -2.45 4.56 19.23; H119 -3.20 3.96 19.75; H120 -1.47 4.12 19.44; H121 -2.62 4.47 18.15; C122 -5.17 6.49 19.26; N123 -3.87 7.12 19.10; C124 -3.99 8.57 19.18; H125 -5.10 5.42 19.07; H126 -5.88 6.91 18.54; H127 -5.60 6.64 20.27; H128 -3.03 9.05 18.96; H129 -4.33 8.92 20.16; H130 -4.71 8.92 18.43", "the saddle": "Ta73 -2.51 4.44 14.72; Ta74 -2.53 7.31 14.71; Ta77 -0.03 5.87 14.71; N85 -1.64 5.85 16.06; H86 -3.49 6.32 17.23; Si109 -1.41 5.71 18.37; C110 0.48 6.04 18.40; H111 0.81 5.36 19.20; H112 1.06 5.86 17.51; H113 0.67 7.05 18.77; C114 -1.44 6.34 20.23; H115 -0.69 5.76 20.77; H116 -2.38 6.22 20.78; H117 -1.13 7.39 20.36; C118 -1.69 3.87 18.71; H119 -1.85 3.74 19.78; H120 -0.79 3.31 18.44; H121 -2.54 3.44 18.18; C122 -4.30 5.60 18.98; N123 -3.29 6.38 18.24; C124 -3.45 7.80 18.62; H125 -4.14 4.53 18.86; H126 -5.29 5.86 18.61; H127 -4.25 5.83 20.04; H128 -2.90 8.42 17.92; H129 -3.09 7.95 19.64; H130 -4.50 8.08 18.59", "the path's end": "Ta73 -2.53 4.40 14.66; Ta74 -2.54 7.31 14.66; Ta77 -0.01 5.86 14.67; N85 -1.69 5.86 16.00; H86 -6.14 4.32 17.72; Si109 -1.68 5.88 17.73; C110 -0.21 6.72 18.58; H111 -0.36 6.60 19.66; H112 0.76 6.26 18.35; H113 -0.14 7.80 18.39; C114 -3.12 6.75 18.60; H115 -2.92 6.69 19.67; H116 -4.08 6.25 18.44; H117 -3.21 7.81 18.35; C118 -1.69 4.20 18.60; H119 -1.69 4.41 19.68; H120 -0.80 3.59 18.40; H121 -2.59 3.62 18.39; C122 -5.73 2.97 19.17; N123 -5.79 4.33 18.68; C124 -6.63 5.18 19.50; H125 -5.15 2.35 18.48; H126 -6.71 2.49 19.31; H127 -5.22 2.95 20.14; H128 -6.69 6.18 19.06; H129 -6.18 5.28 20.49; H130 -7.66 4.80 19.63"}, "notes_on_the_results": {"doubts": ["The program warned of the electronic state or energy of the path's start (unconfirmed state).", "The program warned of the electronic state or energy of intermediate 1 (unconfirmed state).", "The program warned of the electronic state or energy of the saddle (unconfirmed state).", "The program warned of the electronic state or energy of the path's end (changed order, unconfirmed state).", "The program warned of the electronic state or energy of the surface after the step (changed order, unconfirmed state)."]}, "run_times": ["search for the step's paths with the learned potential PET-MAD and D3(BJ) (130 atoms): 4,215 s on 16 vCPUs (AMD EPYC).", "first guesses at the step's saddles with the learned potential PET-MAD and D3(BJ) (130 atoms): 600 s on 16 vCPUs (AMD EPYC).", "searches for saddles and their ends with a learned potential, and not DFT, 3 runs (130 atoms): 18 to 166 s each on one shared H100.", "turning groups about their bonds, with no energies: 2 s on 4 vCPUs (AMD EPYC).", "relaxations with a learned potential, and not DFT, 2 runs (120 to 130 atoms): 34 to 42 s each on one shared H100.", "checks of the proposed structures with the learned potential PET-MAD and D3(BJ), 2 runs (130 atoms): 78 to 286 s each on 8 vCPUs (AMD EPYC).", "r²SCAN+rVV10 relaxation in our DFT code, with the learned potential PET-MAD choosing the steps (108 atoms): 244 s on 16 vCPUs (Intel Xeon).", "r²SCAN+rVV10 single point in our DFT code, with a search for lower electronic states (108 atoms): 17,747 s on 16 vCPUs (Intel Xeon).", "r²SCAN+rVV10 relaxation of a molecule in our DFT code, with the learned potential PET-MAD choosing the steps, 3 runs (10 to 22 atoms): 16 to 36 s each on 8 vCPUs (AMD EPYC).", "r²SCAN+rVV10 single point of a molecule in our DFT code, with a search for lower electronic states, 3 runs (10 to 22 atoms): 21 to 35 s each on 8 vCPUs (AMD EPYC).", "r²SCAN+rVV10 search for saddles and their ends in our DFT code, with the learned potential PET-MAD choosing the steps (130 atoms): 56,358 s on 32 vCPUs (AMD EPYC).", "r²SCAN+rVV10 single point in our DFT code, with a search for lower electronic states, 11 runs (120 to 130 atoms): 3,637 to 12,374 s each on 32 vCPUs (AMD EPYC, Intel Xeon).", "r²SCAN+rVV10 relaxation in our DFT code, with the learned potential PET-MAD choosing the steps, 7 runs (120 to 130 atoms): 2,972 to 12,082 s each on 32 vCPUs (AMD EPYC, Intel Xeon).", "search for the lowest product with the learned potential PET-MAD and D3(BJ) (130 atoms): 409 s on 16 vCPUs (AMD EPYC).", "rev-vdW-DF2 single point of a molecule in our DFT code, with a search for lower electronic states, 2 runs (10 to 22 atoms): 17 to 20 s each on 8 vCPUs (AMD EPYC, AMD EPYC 9755).", "RPBE single point of a molecule in our DFT code, with a search for lower electronic states, 2 runs (10 to 22 atoms): 8 to 12 s each on 8 vCPUs (AMD EPYC, AMD EPYC 9755).", "rev-vdW-DF2 single point in our DFT code, with a search for lower electronic states (108 atoms): 679 s on 32 vCPUs (AMD EPYC 9755).", "RPBE single point in our DFT code, with a search for lower electronic states (108 atoms): 658 s on 32 vCPUs (AMD EPYC 9755).", "rev-vdW-DF2 single points on 4 structures in our DFT code, with a search for lower electronic states (130 atoms): 1,540 s on 32 vCPUs (AMD EPYC).", "RPBE single points on 4 structures in our DFT code, with a search for lower electronic states (130 atoms): 1,836 s on 32 vCPUs (AMD EPYC).", "r²SCAN+rVV10 force constants by finite differences in our DFT code, 4 runs (120 to 130 atoms): 5,672 to 16,225 s each on 32 vCPUs (AMD EPYC, Intel Xeon).", "r²SCAN+rVV10 force constants by finite differences in our DFT code, 2 runs (10 to 22 atoms): 98 to 260 s each on 8 vCPUs (AMD EPYC, AMD EPYC 9755).", "r²SCAN+rVV10 force constants by finite differences in our DFT code (108 atoms): 2,354 s on 16 vCPUs (AMD EPYC 9755)."]}